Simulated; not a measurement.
{"formula": "Ca5PdPt4", "space_group": "P4/mmm", "property": "Bader charges", "method": {"name": "r²SCAN, with Bader's analysis of the density", "program": "our DFT code", "known_error": "In our tests on over 100 crystals, our DFT code's and VASP's mean charges of an element differed by 0.01 e in the median, and by about 0.3 e at most, in perchlorates, where our DFT code's match a calculation with all the electrons."}, "notes": ["A Bader charge is not an oxidation state: in a salt it's usually smaller, and in an alloy it also counts how the atoms share the space.", "Our own script averages the atoms' charges, and gives any maximum of the density on a bond between two like atoms of a non-metal or metalloid to those atoms.", "Electrons between the atoms, as in an electride, count as an atom's unless the density has a maximum there.", "The values leave out spin–orbit coupling."], "values": {"mean_charges_e": {"Ca": 1.36, "Pd": -1.18, "Pt": -1.41}, "mean_basin_volumes_Å3": {"Ca": 12.7, "Pd": 28.7, "Pt": 29.4}}, "structure": {"cell": {"a": 3.482, "c": 17.272}, "sites": [["Ca", "1a", 0, 0, 0], ["Ca", "2g", 0, 0, 0.1983], ["Ca", "2g", 0, 0, 0.3958], ["Pd", "1d", 0.5, 0.5, 0.5], ["Pt", "2h", 0.5, 0.5, 0.0995], ["Pt", "2h", 0.5, 0.5, 0.2989]], "relaxed_in": "r²SCAN", "starting_structure": "a calculated one from the Alexandria database"}, "ground_state": {"method": "r²SCAN", "program": "our DFT code", "energy_above_hull_meV_per_atom": 41, "magnetic_order": "none"}, "run_times": {"this_property": ["Our DFT code, r²SCAN single point with Bader charges (10 atoms, 392 k-points): 29 s on 4 vCPUs (AMD EPYC)."]}}